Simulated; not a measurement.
{"formula": "VWRuPt", "space_group": "Pmmm", "property": "optical response and colour of a metal", "method": {"name": "r²SCAN", "program": "dft", "known_error": "In our tests on 21 metals, its reflectance near 633 nm missed the measured one by 4 percentage points in the median, but by 19 to 28 in copper, TiN and AuAl₂, and in an earlier test by 38 in VN."}, "notes": ["The spectrum is that of independent particles, without local fields or spin–orbit coupling. The free electrons' damping isn't calculated, but taken as 0.1 eV. The transitions between bands are smeared by 0.1 eV, and their lifetimes, which would smooth peaks and dips, are left out.", "A reflectance is a flat surface's at normal incidence, and the colour is that of its mirror reflection in daylight. They and ε are means over polarisations. The film is free-standing and has that mean ε, and the sunlight is AM1.5G. The sphere is far smaller than the wavelength, and a value for a range is a mean over photon energy.", "The lowest plasmon is taken as the first energy at which ε₁ rises through zero with an ε₂ under 2, or under 5 if that zero is sharp. The strongest peak of energy loss can lie far higher. Over 8 eV ε₁ often grazes zero, so the plasmon can be many eV wide, and another zero could have counted. Its energy hasn't been tested against measurement."], "structure": {"cell": {"a": 3.814, "b": 3.819, "c": 3.934}, "sites": [["V", "1a", 0, 0, 0], ["W", "1d", 0.5, 0, 0.5], ["Ru", "1g", 0, 0.5, 0.5], ["Pt", "1f", 0.5, 0.5, 0]], "relaxed_in": "r²SCAN", "starting_structure": "a calculated one from the Alexandria database"}, "values": {"unscreened_plasma_energy_of_free_electrons_eV": 6.67, "least_unscreened_plasma_energy_over_polarisations_eV": 6.49, "polarisation_of_plasmon_and_onset": "none, as they are those of the mean ε", "lowest_plasmon_eV": 13.33, "interband_onset_eV": null, "reflectance_percent": {"450 nm": 60, "550 nm": 62, "633 nm": 64, "650 nm": 64}, "permittivity_at_633_nm": {"ε1": -1.1, "ε2": 39}, "interband_ε2": {"0.5 eV": 56, "0.75 eV": 32, "1 eV": 24, "1.25 eV": 26, "1.5 eV": 32, "2 eV": 36, "3 eV": 25, "5 eV": 11}, "plasmonic_quality_−ε1/ε2_at_633_nm": 0.03, "colour_CIELAB": {"L*": 83, "a*": 0, "b*": 2, "C*": 2}, "sunlight_absorbed_by_an_opaque_piece_percent": 35, "daylight_through_a_10_nm_film_percent": 12, "width_of_hyperbolic_range_eV": 0.0, "absorption_of_a_small_sphere_in_water_um2_per_um3": {"400 to 700 nm": 8.8, "700 to 1350 nm": 4.1}, "mean_interband_ε2_from_800_to_2500_nm": 31}, "ground_state": {"method": "r²SCAN", "program": "dft", "energy_above_hull_meV_per_atom": 84, "magnetic_order": "none"}, "notes_on_the_results": {"notes": ["The free electrons' plasma energy is 6.67 eV (6.5 along a, 6.7 along b and 6.8 along c). The mean ε₁ first rises through zero at 1.24 eV, but with an ε₂ of 28 that is too damped to count as a plasmon. The lowest zero that is sharp, or has little loss, is the plasmon at 13.33 eV.", "Up to 8 eV, the mean ε₂ of the transitions between bands has a local peak of 41 at 1.8 eV. It is already over 1 at 0.3 eV, the lowest energy that is looked at, so no onset is given. A clear window, in which it stays under 1 just above the plasmon, is looked for only where the plasmon lies under 5 eV.", "At 633 nm, by axis, ε is −6.5 + 44i along a, 6.6 + 31i along b and −3.4 + 40i along c. Depending on the polarisation, it reflects 68% along a, 58% along b and 66% along c, a contrast of 10 points.", "The absorption of a small sphere of it in water has no strong, clear peak between 0.5 and 5 eV, but rises to 45 μm² per μm³ by 5 eV. The sphere's plasmon needs ε₁ near −3.5 and a small ε₂.", "From 2.89 eV to 3.46 eV, ε₁ is negative for one polarisation and positive for another, and that is the widest of several such stretches. But to count as hyperbolic it has to be larger in size than ε₂ in both, and no such range is 0.05 eV wide. Within that stretch it comes nearest at 3.08 eV, where ε is −5.7 + 28i along a, 1.7 + 22i along b and −6.0 + 24i along c."]}, "run_times": {"this_property": ["r²SCAN single point with independent-particle optics (4 atoms, 1,024 k-points, 71 bands, k·p interpolation between the k-points): 64 s on 4 vCPUs (AMD EPYC)."]}}